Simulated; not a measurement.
{"formula": "C20H12Ag2O4", "space_group": "C2/c", "property": "electric field gradients and quadrupole couplings", "method": {"name": "r²SCAN+rVV10", "program": "dft", "known_error": "In our tests on 74 crystals, 83 quadrupole couplings of various elements lay typically 10% from the measured ones, and within 25% four times in five, though small ones can be far off."}, "notes": ["The gradients are for atoms at rest. Vzz is the tensor's principal value of largest size. A coupling is the size of eQVzz/h, for the isotope's tabulated quadrupole moment Q (Stone, IAEA, INDC(NDS)-0833, 2021). A site's number counts its element's sites in the structure's order.", "Our tests had no ²H. Where water or a CH₃, NH₃ or NH₄ group turns, a measured coupling is an average, and can be far smaller.", "The remaining notes are on the crystal's structure and ground state.", "r²SCAN+rVV10 puts Cu's and Ag's filled d levels too high, so such a compound's gap is typically 0.6 to 1.1 eV too narrow, and can close."], "caution": "Some of these results are doubtful; see the notes after them.", "values": {"sites": {"Ag": {"Vzz_1e21_V_per_m2": -13.8, "asymmetry": 0.93}, "H1": {"Vzz_1e21_V_per_m2": 2.96, "asymmetry": 0.05, "isotope": "2H", "quadrupole_coupling_size_MHz": 0.204, "highest_NQR_line_MHz": 0.155}, "H2": {"Vzz_1e21_V_per_m2": 2.91, "asymmetry": 0.06, "isotope": "2H", "quadrupole_coupling_size_MHz": 0.201, "highest_NQR_line_MHz": 0.154}, "H3": {"Vzz_1e21_V_per_m2": 2.83, "asymmetry": 0.08, "isotope": "2H", "quadrupole_coupling_size_MHz": 0.195, "highest_NQR_line_MHz": 0.15}, "H4": {"Vzz_1e21_V_per_m2": 2.89, "asymmetry": 0.05, "isotope": "2H", "quadrupole_coupling_size_MHz": 0.2, "highest_NQR_line_MHz": 0.152}, "H5": {"Vzz_1e21_V_per_m2": 2.9, "asymmetry": 0.06, "isotope": "2H", "quadrupole_coupling_size_MHz": 0.201, "highest_NQR_line_MHz": 0.153}, "H6": {"Vzz_1e21_V_per_m2": 2.89, "asymmetry": 0.06, "isotope": "2H", "quadrupole_coupling_size_MHz": 0.2, "highest_NQR_line_MHz": 0.153}, "C1": {"Vzz_1e21_V_per_m2": 3.52, "asymmetry": 0.37}, "C2": {"Vzz_1e21_V_per_m2": 2.42, "asymmetry": 0.57}, "C3": {"Vzz_1e21_V_per_m2": 1.98, "asymmetry": 0.46}, "C4": {"Vzz_1e21_V_per_m2": 3.77, "asymmetry": 0.38}, "C5": {"Vzz_1e21_V_per_m2": 3.11, "asymmetry": 0.07}, "C6": {"Vzz_1e21_V_per_m2": 2.39, "asymmetry": 0.37}, "C7": {"Vzz_1e21_V_per_m2": 2.48, "asymmetry": 0.51}, "C8": {"Vzz_1e21_V_per_m2": 2.82, "asymmetry": 0.2}, "C9": {"Vzz_1e21_V_per_m2": 2.86, "asymmetry": 0.16}, "C10": {"Vzz_1e21_V_per_m2": 2.99, "asymmetry": 0.15}, "C11": {"Vzz_1e21_V_per_m2": 3.1, "asymmetry": 0.1}, "C12": {"Vzz_1e21_V_per_m2": 2.94, "asymmetry": 0.18}, "O1": {"Vzz_1e21_V_per_m2": 9.63, "asymmetry": 0.98, "isotope": "17O", "quadrupole_coupling_size_MHz": 5.96, "highest_NQR_line_MHz": 1.58}, "O2": {"Vzz_1e21_V_per_m2": -11.1, "asymmetry": 0.84, "Vzz_axis": "at 82° to its shortest bond (to C)", "isotope": "17O", "quadrupole_coupling_size_MHz": 6.88, "highest_NQR_line_MHz": 1.87}}}, "structure": {"cell": {"a": 16.413, "b": 11.149, "c": 9.262, "beta": 113.12}, "sites": [["Ag", "8f", 0.0132, 0.1447, 0.407], ["H", "8f", 0.1055, 0.4723, 0.9745], ["H", "8f", 0.1354, 0.3714, 0.1798], ["H", "8f", 0.1546, 0.0899, 0.8778], ["H", "8f", 0.1686, 0.4019, 0.6385], ["H", "8f", 0.2274, 0.5025, 0.9006], ["H", "8f", 0.2615, 0.2847, 0.3984], ["C", "4e", 0, 0.381, 0.25], ["C", "4e", 0, 0.5151, 0.25], ["C", "4e", 0, 0.7648, 0.25], ["C", "4e", 0, 0.8988, 0.25], ["C", "8f", 0.0591, 0.4221, 0.8775], ["C", "8f", 0.0621, 0.2971, 0.8788], ["C", "8f", 0.1329, 0.2365, 0.0119], ["C", "8f", 0.1653, 0.2896, 0.1611], ["C", "8f", 0.1737, 0.1306, 0.9926], ["C", "8f", 0.236, 0.24, 0.2854], ["C", "8f", 0.2253, 0.366, 0.7351], ["C", "8f", 0.2423, 0.0791, 0.1183], ["O", "8f", 0.0197, 0.0488, 0.6472], ["O", "8f", 0.0462, 0.3296, 0.3778]], "relaxed_in": "r²SCAN+rVV10", "starting_structure": "a measured one from the Crystallography Open Database"}, "ground_state": {"method": "r²SCAN+rVV10", "program": "dft", "energy_above_hull_meV_per_atom": 230, "magnetic_order": "none"}, "notes_on_the_results": {"notes": ["By Löwdin's projections, O1's p orbital along the axis of Vzz holds 1.46 electrons, and the two across it 1.70 each on average; O2's p orbital along the axis of Vzz holds 1.80 electrons, and the two across it 1.53 each on average. These counts move charge from anions to cations, so they compare only between sites with like neighbours, and to about 0.03 electron. In our tests such counts followed large changes of a gradient, but not always those of about 10%.", "Where the asymmetry is near 1, Vzz's sign and axis say little.", "The remaining notes are on the crystal's structure and ground state.", "Its volume ends 6% smaller than in the measured structure from which it began. The calculation leaves out thermal and zero-point expansion."]}, "run_times": {"this_property": ["r²SCAN+rVV10 single point with electric field gradients (76 atoms, 60 k-points): 31 s on 16 vCPUs (AMD EPYC).", "r²SCAN+rVV10 single point (76 atoms, 60 k-points): 48 s on 16 vCPUs (AMD EPYC).", "Together these used 21 vCPU-minutes."]}}